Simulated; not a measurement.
{"formula": "AgGaS2", "space_group": "I-42d", "property": "point defect", "of": {"defect": "Si on Ga's site"}, "method": {"name": "r²SCAN supercell at one k-point, searched from several starting structures in PBEsol, corrected for its size, and set against HSE06's band edges", "program": "VASP 6.6.1, with our DFT code for the band edges and the permittivity, and pydefect 0.10.1 for the correction", "known_error": "Twenty donors' levels were 0.15 eV from measured ones on average, but the seven deeper than 0.1 eV were 0.4 off and the worst 1.4; formation energies were 0.5 eV off for Schottky and Frenkel pairs, nearly all in halides, and a like calculation of neutral oxygen vacancies was 0.8 eV off."}, "notes": ["Charges from +1 to −1 were calculated, in a supercell of 48 atoms whose images lie 10.5 Å apart. There, at one mean-value k-point, away from Γ, VASP relaxed nine defect structures with PBEsol, and then, with r²SCAN, the best at each charge that the defect held. A relaxation stops, often at its first step in the second functional, once it is predicted to gain under 4 meV more in the first or 8 meV in the second, and that gain is counted. One that runs out of steps may have up to 50 meV left. The size correction (after Kumagai and Oba) uses a static permittivity of 9.0 to 9.1 by axis.", "Only the nearest neighbours are listed, so longer bonds may be left out.", "The remaining notes are on the crystal's structure and ground state.", "r²SCAN puts Cu's and Ag's filled d levels too high, so such a compound's gap is typically 0.6 to 1.1 eV too narrow, and can close."], "structure": {"cell": {"a": 5.756, "c": 10.391}, "sites": [["Ag", "4a", 0, 0, 0], ["Ga", "4b", 0, 0, 0.5], ["S", "8d", 0.2893, 0.25, 0.125]], "relaxed_in": "r²SCAN", "starting_structure": "a measured one from the Crystallography Open Database"}, "values": {"host_band_gap_eV": 2.25, "stable_charges": [1, 0], "transition_levels": [{"charges": "+1/0", "above_valence_band_eV": 2.22, "below_conduction_band_eV": 0.03, "kind": "shallow donor"}], "formation_energy_with_fermi_level_at_valence_band_top_eV": {"+1": -0.77, "0": 1.45, "-1": 4.13}, "formation_energy_with_fermi_level_in_mid_gap_eV": 0.36, "growth_for_these_energies": {"favours_the_defect": "most", "chemical_potentials_from_elements_at_0_K_eV": {"Si": -0.32, "Ga": -0.57}, "in_equilibrium_with": ["elemental Ag", "solid SiS₂ from the Materials Project"]}}, "ground_state": {"method": "r²SCAN", "program": "our DFT code", "energy_above_hull_meV_per_atom": 0, "magnetic_order": "none"}, "notes_on_the_results": {"notes": ["Aligned by the mean electrostatic potential, HSE06's valence-band top lies 0.49 eV below r²SCAN's, and its conduction-band bottom 0.22 eV above r²SCAN's, whose gap is 1.54 eV with the supercell's settings. Unless it is said below, a deep level stays put while those edges move, so its depth changes by that edge's shift.", "The level (+1/0) is shallow: no deeper state of its electron was found by a search that began in PBEsol, and a hydrogen-like model with a calculated band mass of 0.19 free-electron masses binds it by roughly 0.032 eV. No negative state was found to be stable in the gap (though the crossing (+1/−1) lies only 0.20 eV inside the conduction band).", "At a charge of +1, it has 4 S at 2.15 Å, where Ga had 4 S at 2.29 Å.", "At a charge of −1 it or the atoms near it can rearrange, but the best such structure that was found misses being stable by 0.43 eV where it comes nearest: it has 3 S at 2.28 Å and 1 Ag at 2.67 Å, where Ga had 4 S at 2.29 Å (of which 1 S is now 3.60 Å away), and lies 1.5 Å off the site.", "With the Fermi level less than 0.77 eV above the valence-band top its energy is below zero, so it would form until it had pushed the Fermi level back."]}, "run_times": {"this_property": ["Our DFT code, r²SCAN single point (8 atoms, 75 k-points): 6 s on 4 vCPUs (AMD EPYC).", "Our DFT code, HSE06 single point with band energies (8 atoms, 75 k-points, bands at 1 k-point): 32 s on 16 vCPUs (AMD EPYC).", "Our DFT code, r²SCAN single point with band energies (8 atoms, 5×5×5 k-mesh, bands at 4 k-points): 8 s on 4 vCPUs (AMD EPYC).", "Our DFT code, r²SCAN DFPT Γ-point phonons, permittivity and Born charges with their ground state (8 atoms, 5×5×5 k-mesh, further k-points of its own for the field's response): 34 s on 16 vCPUs (AMD EPYC).", "pydefect, finite-size charge corrections, 12 runs: 2 to 3 s each on 4 vCPUs (AMD EPYC), summing to 26 s.", "Its runs, timed or not, include those on the perfect crystal, and any on an element, but not those behind its hull of competing phases."]}}